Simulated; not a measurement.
{"property": "adsorption energy", "adsorbate": "pyridine", "adsorbate_name": "pyridine", "adsorbate_formula": "C5H5N", "surface": "bare monoclinic WO₃(001)", "series": ["Adsorption of aromatic rings on bare monoclinic WO₃(001), changing the ring", "Adsorption of pyridine on bare oxides, changing the oxide"], "definition": "The energy of the slab with one adsorbate, less those of the relaxed clean slab and the free adsorbate, so that a negative one means binding. It has no zero-point, thermal or spin–orbit term.", "method": "Plane-wave PAW DFT, with a dipole correction and Gaussian smearing of 0.01 eV, extrapolated to none. r²SCAN+rVV10 relaxed the slabs at a cutoff of 570 eV with a shifted 2×2 mesh. rev-vdW-DF2, RPBE-D3, HSE06-D3 and ωB97M-V are self-consistent single points on those structures, at 510 eV (570 for ωB97M-V). D3 is the dftd3 library's, with zero damping for RPBE and Becke–Johnson damping for HSE06. The free adsorbate is in a box, at Γ, relaxed from a conformer that the learned potential OrbMol chose. The DFT code's cutoffs are the middle of a smooth edge, and its single points have its search for lower electronic states. The slab's runs have no spin, and that with the adsorbate was tested for a magnetic state.", "slab": "The slab was cut from the bulk crystal, with 4 layers of octahedra, of which the lowest 2 are held. Half of the outer W keep their upright O. Its back is bare and relaxed. Its cell has 96 O and 32 W, and one adsorbate on one side, which is 0.92 per nm².", "search": "The learned potential PET-MAD with D3 and another learned potential proposed poses from 240 starts and 64 further moves. DFT took a few steps in 10 trials, and went on to relax 2. The search was for the whole molecule, and didn't look for its reactions, whose products may lie much lower. Starts were put in contact, so a barrier may lie between the gas and a structure here.", "known_errors": "Against 25 measured energies of small molecules on bare MgO, TiO₂ and ZnO, r²SCAN+rVV10 passed our check. It missed them by 0.12 eV on average (20% of their mean), always binding too strongly, and changes between like cases by 0.08 eV (23%). The other methods' errors in the energies were 9% in rev-vdW-DF2, 17% in RPBE-D3, 24% in HSE06-D3 and 19% in ωB97M-V. In 76 adsorptions of molecules on silicon and, less often, its oxide and nitride, mostly weak ones, the mean differences from our values corrected to CCSD(T) were 8% (0.05 eV) for r²SCAN+rVV10, 10% for rev-vdW-DF2, 12% for ωB97M-V, 15% for RPBE-D3 and 17% for HSE06-D3. In 70 random cases, two searches that were at least as thorough as this one differed by over 0.05 eV in five (by up to 1.2 eV, or about 50%), and in a sixth only one of them found a minimum with the molecule whole. So a lower structure is missed in a few per cent or more. In 25 cases, 1.3 to 2 times the area moved the energy by 0.02 eV on average (1%), and 0.19 at most. In 27 cases on nine crystalline faces, a slab half as thick again moved it by 0.01 eV on average (1%) and 0.08 at most, but on rutile TiO₂(110) the thickness moved it by up to 0.3 eV (12%).", "notes": ["The crystal's relaxed lattice is up to 2.5% from the measured one (Acta Cryst. B 25, 1420), and the slab's W planes lie 3 to 4% further apart than in that relaxed crystal."], "adsorption_energy_eV": {"r²SCAN+rVV10": -1.59, "rev-vdW-DF2": -1.37, "RPBE-D3": -1.2, "HSE06-D3": -1.44, "ωB97M-V": -1.56}, "agreement": "The 5 functionals agree on the sign. They span 0.39 eV, or 25% of r²SCAN+rVV10's value.", "log10_of_the_desorption_rate_per_s": {"about": "Only an estimate, which takes the binding energy for the barrier. Its prefactor of 1e16 per second is assumed, and could be off by two or three powers of ten. Each 0.1 eV of error in the energy is about another, and r²SCAN+rVV10 mostly binds too strongly, so the true rate is probably higher, and may lie outside the range. A reaction may come first.", "150 °C": {"r²SCAN+rVV10": -3, "range_over_the_functionals": [-3, 2]}, "300 °C": {"r²SCAN+rVV10": 2, "range_over_the_functionals": [2, 5]}}, "in_r²SCAN+rVV10": {"geometry": {"about": "A bond here is a distance within 0.4 Å of the sum of two covalent radii, or 0.3 Å with H.", "binding": "Its N is bonded to 1 W of the surface.", "bonds_to_the_surface": {"adsorbate N (which had bonds to 2 C) to surface W (which had bonds to 5 O)": {"ang": [2.35], "bond_index_ICOBI": [0.31]}}, "height_of_its_lowest_N_over_the_outermost_O_ang": 0.03, "angles_free_and_adsorbed_deg": {"at its bonded N": [[117.1], [118.5]]}, "largest_move_in_the_slab_but_for_H_ang": {"O": 0.16}, "shortest_distance_to_its_periodic_images_ang": 6.12}, "parts_of_the_energy_eV": {"straining_the_slab": 0.28, "straining_the_adsorbate": 0.02, "between_its_periodic_images_without_the_slab": 0.01, "joining_the_two_in_those_shapes": -1.9}, "rVV10's_term_within_the_whole_eV": -0.4, "bader_charges_e": {"net_on_the_adsorbate's_atoms": 0.14, "at_its_closest_bonds_before_and_after": {"adsorbate N (which had bonds to 2 C)": [-1.24, -1.35], "surface W (which had bonds to 5 O)": [3.13, 3.16]}}, "dipole_of_the_free_adsorbate_debye": 2.27, "shift_of_the_vacuum_level_on_adsorption_eV": -1.3, "structure": {"about": "In Å, from the slab's nearest atom, with z along the outward normal.", "cell_ang": [[10.416, 0.0, 0.0], [-0.042, 10.416, 0.0], [0.0, 0.0, 37.0]], "adsorbate": ["C -0.19 0.19 5.11", "C -0.16 1.37 4.38", "C -0.09 1.29 3.00", "N -0.05 0.12 2.34", "C -0.08 -1.01 3.06", "C -0.15 -1.02 4.44", "H -0.24 0.22 6.19", "H -0.19 2.34 4.85", "H -0.08 2.18 2.39", "H -0.04 -1.94 2.50", "H -0.17 -1.97 4.96"], "nearest_atoms_of_the_slab": ["W 0.00 0.00 0.00", "O 1.09 -1.47 0.42", "O 2.36 2.62 2.35", "O -1.20 1.48 0.16", "O -2.72 2.29 2.29", "O -1.52 -1.10 0.44", "O 2.51 -2.91 2.29", "O 1.43 1.17 0.17", "O -1.15 -3.76 0.55", "O 1.03 3.79 0.25", "O -2.89 -2.57 2.31", "O -1.49 4.10 0.64", "W -2.63 2.61 0.63", "W 2.55 2.68 0.67", "W -2.67 -2.54 0.63", "W 2.62 -2.60 0.63", "O 1.41 -4.07 0.05"]}}, "orbital_levels_from_the_vacuum_eV": {"about": "A thin slab's edges differ from a thick crystal's, and may be those of either face. An empty level within 1.2 eV of the vacuum is left out.", "r²SCAN+rVV10": {"clean_slab_over_the_whole_zone": {"highest_filled": -8.24, "lowest_empty": -6.9}, "free_adsorbate": {"highest_filled": -6.22, "lowest_empty": -1.66}, "clean_slab_on_the_mesh": {"highest_filled": -8.37, "lowest_empty": -6.31}, "with_the_adsorbate_on_the_mesh": {"highest_filled": -7.03, "lowest_empty": -5.01, "shares_of_those_on_the_adsorbate": [0.91, 0.0]}}, "HSE06": {"clean_slab_over_the_whole_zone": {"highest_filled": -8.99, "lowest_empty": -6.78}, "free_adsorbate": {"highest_filled": -7.09, "lowest_empty": -1.31}, "clean_slab_on_the_mesh": {"highest_filled": -9.12, "lowest_empty": -6.17}, "with_the_adsorbate_on_the_mesh": {"highest_filled": -7.44, "lowest_empty": -4.86, "shares_of_those_on_the_adsorbate": [0.94, 0.0]}}}, "runs_below": "They are those on the slab with its adsorbate, and any that ran out of memory. The references' had like inputs, and are left out with their warnings. The first steps were stopped after six on purpose, which the DFT code can call a failure.", "run_times": ["relaxations with a learned potential, and not DFT (139 atoms): 29 s on one shared H100.", "search for poses with the learned potential PET-MAD-S 1.6.0 and D3 (139 atoms): 1,939 s on 16 vCPUs (AMD EPYC).", "r²SCAN+rVV10 first steps from several poses in the DFT code, 3 runs (139 atoms): 943 to 1,553 s each on 8 vCPUs (AMD EPYC, Intel Xeon).", "r²SCAN+rVV10 relaxation, 2 runs (139 atoms): 2,128 to 2,141 s each on 8 vCPUs (Intel Xeon).", "r²SCAN+rVV10 single point, 2 runs (139 atoms): 716 to 889 s each on 16 vCPUs (AMD EPYC).", "rev-vdW-DF2 and RPBE single points (139 atoms): 132 s on 8 vCPUs (AMD EPYC).", "HSE06 single point (139 atoms): 1,072 s on 16 vCPUs (AMD EPYC).", "run in the DFT code that needed more memory: 5,163 s on 16 vCPUs (Intel Xeon).", "ωB97M-V single point (139 atoms): 1,933 s on 32 vCPUs (AMD EPYC)."]}